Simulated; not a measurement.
{"formula": "Cr3B2", "space_group": "P4/mbm", "property": "Bader charges", "method": {"name": "r²SCAN, with Bader's analysis of the density", "program": "our DFT code", "known_error": "In our tests on over 100 crystals, our DFT code's and VASP's mean charges of an element differed by 0.01 e in the median, and by about 0.3 e at most, in perchlorates, where our DFT code's match a calculation with all the electrons."}, "notes": ["Sites are numbered by element in the order of the structure's list, and are given only where an element's atoms differ by 0.05 e or more.", "A Bader charge is not an oxidation state: in a salt it's usually smaller, and in an alloy it also counts how the atoms share the space.", "Our own script averages the atoms' charges, and gives any maximum of the density on a bond between two like atoms of a non-metal or metalloid to those atoms.", "Electrons between the atoms, as in an electride, count as an atom's unless the density has a maximum there.", "The remaining notes are on the crystal's structure and ground state.", "r²SCAN puts the magnetic metals Cr, Fe and Co too low in energy beside many of their compounds, so one that has been made can seem unstable, most of all where that element is among its competing phases.", "r²SCAN can give a metal moments that are too large, or that the real one lacks, and can choose the wrong order."], "caution": "The crystal's structure or ground state is in some doubt; see the notes after the results.", "structure": {"cell": {"a": 5.561, "c": 2.874}, "sites": [["Cr", "2a", 0, 0, 0], ["Cr", "4h", 0.1766, 0.6766, 0.5], ["B", "4g", 0.3853, 0.8853, 0]], "relaxed_in": "r²SCAN", "starting_structure": "a calculated one, made by putting other elements into a structure from the Materials Project or the Crystallography Open Database and relaxing it with the learned potential PET-OMat"}, "values": {"mean_charges_e": {"Cr": 0.67, "B": -1.0}, "charges_of_unlike_sites_e": {"Cr1": 0.52, "Cr2": 0.75}, "mean_basin_volumes_Å3": {"Cr": 9.1, "B": 8.6}}, "ground_state": {"method": "r²SCAN", "program": "our DFT code", "energy_above_hull_meV_per_atom": 34, "magnetic_order": "ferrimagnetic"}, "notes_on_the_results": {"notes": ["The remaining notes are on the crystal's structure and ground state.", "In its magnetic order, a distortion shifts atoms by up to 0.01 Å, which is averaged out in the structure that is given."]}, "run_times": {"this_property": ["Our DFT code, r²SCAN single point with Bader charges (20 atoms, 500 k-points, spin-polarised): 2.2 min on 16 vCPUs (AMD EPYC)."]}}